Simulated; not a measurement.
{"formula": "SrGa2As2", "space_group": "P2/m", "property": "point defect", "of": {"defect": "S on As's site", "site": ["As", "2n", 0.244, 0.5, 0.0236]}, "method": {"name": "DD-RSH-CAM supercell at one k-point, with the atoms held where r²SCAN left them after a search in PBEsol, and corrected for its size", "program": "VASP 6.6.1, with our DFT code for the band gap and the permittivities, and pydefect 0.10.1 for the correction", "known_error": "Seventeen donors' levels were 0.19 eV from measured ones on average, but the six deeper than 0.1 eV were 0.4 off and the worst 1.7."}, "notes": ["Only the nearest neighbours are listed, so longer bonds may be left out.", "A shallow level's depth isn't the hybrid's own, since the model takes its mass and permittivity from the study in r²SCAN."], "values": {"host_band_gap_eV": 0.88, "stable_charges": [1, 0], "transition_levels": [{"charges": "+1/0", "above_valence_band_eV": 0.88, "below_conduction_band_eV": 0.0, "kind": "shallow donor"}]}, "structure": {"cell": {"a": 9.621, "b": 4.056, "c": 12.559, "beta": 95.84}, "sites": [["Sr", "1a", 0, 0, 0], ["Sr", "1g", 0.5, 0, 0.5], ["Sr", "2n", 0.2011, 0.5, 0.2758], ["Ga", "2m", 0.1077, 0, 0.5633], ["Ga", "2m", 0.4, 0, 0.0533], ["Ga", "2n", 0.196, 0.5, 0.8238], ["Ga", "2n", 0.3932, 0.5, 0.7198], ["As", "2m", 0.0522, 0, 0.7576], ["As", "2m", 0.4504, 0, 0.2536], ["As", "2n", 0.244, 0.5, 0.0236], ["As", "2n", 0.2594, 0.5, 0.5343]], "relaxed_in": "r²SCAN", "starting_structure": "a calculated one from the Materials Project"}, "ground_state": {"method": "r²SCAN", "program": "our DFT code", "energy_above_hull_meV_per_atom": 0, "magnetic_order": "none"}, "notes_on_the_results": {"notes": ["Charges from +1 to −1 were calculated, in a supercell of 60 atoms whose images lie 9.6 Å apart. There, at one mean-value k-point, away from Γ, VASP relaxed 13 defect structures with PBEsol, and then, with r²SCAN, the best at each charge that the defect held. A relaxation stops, often at its first step in the second functional, once it is predicted to gain under 4 meV more in the first or 8 meV in the second, and that gain is counted. One that runs out of steps may have up to 50 meV left. The size correction (after Kumagai and Oba) uses a static permittivity of 16.7 to 18.6 by axis. Of three sites it is on the one that is lowest at a charge of +1, by 0.02 and 0.04 eV in PBEsol. Its other charges were started only there, and on another site its levels may differ. Of the four sites that As has, only three were calculated.", "VASP then ran DD-RSH-CAM on two of the defect's structures and on the perfect cell, with the atoms held. Those are the states that were stable in r²SCAN or might become so, and the hybrid hasn't tested any other charge. The valence-band top is the perfect cell's highest level, moved by r²SCAN's step from its k-point to the true top, and the gap of 0.9 eV is DD-RSH-CAM's by our DFT code. DD-RSH-CAM's share of exact exchange falls from 100% at short range to 9% at long range, which is the inverse of the crystal's electronic permittivity, and is half way between at 0.4 Å.", "As the Fermi level rises through the gap, the defect's charge goes from +1 to 0. (+1/0) is shallow: no deeper state of its electron was found, and a hydrogen-like model with a calculated band mass of 0.16 free-electron masses binds it by under 0.01 eV. No negative state was found to be stable in the gap (though the crossing (+1/−1) lies only 0.02 eV inside the conduction band).", "Counting from the valence-band top, the study from r²SCAN's energies, in HSE06's gap of 0.8 eV, has (+1/−1) at 0.75 eV. That puts (+1/−1) 0.07 eV below HSE06's conduction-band bottom.", "At a charge of +1, it has 3 Ga at 2.51 to 2.59 Å, where As had 3 Ga at 2.52 Å.", "The remaining notes are on the crystal's structure and ground state.", "At its size, the gap in r²SCAN is typically 20 to 40% too narrow, by our tests, and can be under half the real one."]}, "run_times": {"this_property": ["Our DFT code, r²SCAN DFPT permittivity and Born charges with their ground state (20 atoms, 84 k-points, further k-points of its own for the field's response): 7.1 min on 16 vCPUs (AMD EPYC).", "Our DFT code, RPA@r²SCAN dielectric matrix at one q-point with its ground state (20 atoms, 2 k-points, 2,034 empty bands, 150 eV screening cutoff): 1.7 min on 16 vCPUs (AMD EPYC).", "Our DFT code, DD-RSH-CAM single point (20 atoms, 36 k-points): 25 min on 32 vCPUs (AMD EPYC).", "Our DFT code, DD-RSH-CAM's screened stand-in single point with band energies (20 atoms, 36 k-points, bands at 2 k-points): 71 min on 32 vCPUs (AMD EPYC).", "Our DFT code, r²SCAN single point (20 atoms, 24 k-points): 19 s on 4 vCPUs (Intel Xeon 6975P-C).", "Our DFT code, HSE06 single point with band energies (20 atoms, 36 k-points, bands at 2 k-points): 31 min on 32 vCPUs (AMD EPYC).", "Our DFT code, r²SCAN single point with band energies (20 atoms, 48 k-points, bands at 4 k-points): 12 s on 16 vCPUs (AMD EPYC).", "Our DFT code, r²SCAN DFPT Γ-point phonons, permittivity and Born charges with their ground state (20 atoms, 84 k-points, further k-points of its own for the field's response): 9.8 min on 16 vCPUs (AMD EPYC).", "pydefect, finite-size charge corrections, 14 runs: 2 s each on 4 vCPUs (Intel Xeon), summing to 28 s.", "Its runs, timed or not, include those on the perfect crystal, and the semilocal search for the defect's structures."]}}